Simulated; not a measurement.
{"series": "on hydroxylated β-Ga₂O₃(010), with 5.8 terminal OH and 5.8 bridging OH per nm²: first GaEt₃ binds at O–H and loses Et as C₂H₆; and in this step a molecule puts one oxygen into the grafted atom's bond to Et", "what_changes": "the molecule", "about": "These values are gathered from the members' own records, and the series may have further members that aren't given here. A pair of members is compared in the methods that have both. The methods disagree on it if two put it in opposite orders, each by more than any stated margin, and it's otherwise too close to tell if one is within that margin. Signs are counted likewise. A percentage is null where the mean size is within the margin. Agreement between methods doesn't show that they're right.", "quantities": [{"quantity": "the barrier from the lowest earlier minimum on the surface to the saddle, in eV", "methods_and_checks": ["Plane-wave PAW DFT on slabs in the DFT code, with no zero-point terms. A learned potential proposed the structures, r²SCAN+rVV10 converged them, and any other method is a single point on those. This sort of step hasn't been checked against measurements. Where 17 of our saddles' energies from the gas were set against experiments, mostly for small molecules on silicon and metals, r²SCAN+rVV10 was off by 0.38 eV on average (70% of their mean size), and too low in 16. On the same structures the error was 0.30 eV (55%) in rev-vdW-DF2, 0.28 eV (51%) in RPBE. RPBE has no dispersion term, so can put a state that dispersion binds, as it does a large adsorbed molecule, far too high. The methods' agreement is therefore also counted without it."], "members": [{"member": "H₂O₂", "note": "Its own record lists a doubt. It counts from the gas bound at another site.", "r²SCAN+rVV10": 1.22, "HSE06-D3(BJ)": 1.74, "rev-vdW-DF2": 1.06, "RPBE": 1.04, "ωB97M-V": 2.06}, {"member": "N₂O", "r²SCAN+rVV10": 2.07, "HSE06-D3(BJ)": 2.35, "rev-vdW-DF2": 1.87, "RPBE": 1.86, "ωB97M-V": 2.49}], "agreement": {"margin": 0.03, "all methods but RPBE": {"on_each_member's_sign": {"agree": 2, "disagree": 0}, "on_each_pair's_order": {"agree": 1, "disagree": 0}}, "all methods": {"on_each_member's_sign": {"agree": 2, "disagree": 0}, "on_each_pair's_order": {"agree": 1, "disagree": 0}}, "HSE06-D3(BJ) against r²SCAN+rVV10": {"on_each_member's_sign": {"agree": 2, "disagree": 0}, "on_each_pair's_order": {"agree": 1, "disagree": 0}, "mean_difference": 0.4, "mean_absolute_difference_as_percent_of_the_mean_size": 24.3, "mean_absolute_difference_in_changes_between_members_as_percent_of_their_mean_size": 28.2}, "rev-vdW-DF2 against r²SCAN+rVV10": {"on_each_member's_sign": {"agree": 2, "disagree": 0}, "on_each_pair's_order": {"agree": 1, "disagree": 0}, "mean_difference": -0.18, "mean_absolute_difference_as_percent_of_the_mean_size": 10.9, "mean_absolute_difference_in_changes_between_members_as_percent_of_their_mean_size": 4.7}, "ωB97M-V against r²SCAN+rVV10": {"on_each_member's_sign": {"agree": 2, "disagree": 0}, "on_each_pair's_order": {"agree": 1, "disagree": 0}, "mean_difference": 0.63, "mean_absolute_difference_as_percent_of_the_mean_size": 38.3, "mean_absolute_difference_in_changes_between_members_as_percent_of_their_mean_size": 49.4}, "RPBE against r²SCAN+rVV10": {"on_each_member's_sign": {"agree": 2, "disagree": 0}, "on_each_pair's_order": {"agree": 1, "disagree": 0}, "mean_difference": -0.195, "mean_absolute_difference_as_percent_of_the_mean_size": 11.9, "mean_absolute_difference_in_changes_between_members_as_percent_of_their_mean_size": 3.5}}}, {"quantity": "the largest rise on the whole way from the reactants to the products, any desorption included, in eV", "methods_and_checks": ["Plane-wave PAW DFT on slabs in the DFT code, with no zero-point terms. A learned potential proposed the structures, r²SCAN+rVV10 converged them, and any other method is a single point on those. This sort of step hasn't been checked against measurements. Where 17 of our saddles' energies from the gas were set against experiments, mostly for small molecules on silicon and metals, r²SCAN+rVV10 was off by 0.38 eV on average (70% of their mean size), and too low in 16. On the same structures the error was 0.30 eV (55%) in rev-vdW-DF2, 0.28 eV (51%) in RPBE. RPBE has no dispersion term, so can put a state that dispersion binds, as it does a large adsorbed molecule, far too high. The methods' agreement is therefore also counted without it."], "members": [{"member": "H₂O₂", "note": "Its own record lists a doubt. It counts from the gas bound at another site.", "r²SCAN+rVV10": 1.22, "HSE06-D3(BJ)": 1.74, "rev-vdW-DF2": 1.06, "RPBE": 1.04, "ωB97M-V": 2.06}, {"member": "N₂O", "r²SCAN+rVV10": 2.07, "HSE06-D3(BJ)": 2.35, "rev-vdW-DF2": 1.87, "RPBE": 2.16, "ωB97M-V": 2.49}], "agreement": {"margin": 0.03, "all methods but RPBE": {"on_each_member's_sign": {"agree": 2, "disagree": 0}, "on_each_pair's_order": {"agree": 1, "disagree": 0}}, "all methods": {"on_each_member's_sign": {"agree": 2, "disagree": 0}, "on_each_pair's_order": {"agree": 1, "disagree": 0}}, "HSE06-D3(BJ) against r²SCAN+rVV10": {"on_each_member's_sign": {"agree": 2, "disagree": 0}, "on_each_pair's_order": {"agree": 1, "disagree": 0}, "mean_difference": 0.4, "mean_absolute_difference_as_percent_of_the_mean_size": 24.3, "mean_absolute_difference_in_changes_between_members_as_percent_of_their_mean_size": 28.2}, "rev-vdW-DF2 against r²SCAN+rVV10": {"on_each_member's_sign": {"agree": 2, "disagree": 0}, "on_each_pair's_order": {"agree": 1, "disagree": 0}, "mean_difference": -0.18, "mean_absolute_difference_as_percent_of_the_mean_size": 10.9, "mean_absolute_difference_in_changes_between_members_as_percent_of_their_mean_size": 4.7}, "ωB97M-V against r²SCAN+rVV10": {"on_each_member's_sign": {"agree": 2, "disagree": 0}, "on_each_pair's_order": {"agree": 1, "disagree": 0}, "mean_difference": 0.63, "mean_absolute_difference_as_percent_of_the_mean_size": 38.3, "mean_absolute_difference_in_changes_between_members_as_percent_of_their_mean_size": 49.4}, "RPBE against r²SCAN+rVV10": {"on_each_member's_sign": {"agree": 2, "disagree": 0}, "on_each_pair's_order": {"agree": 1, "disagree": 0}, "mean_difference": -0.045, "mean_absolute_difference_as_percent_of_the_mean_size": 8.2, "mean_absolute_difference_in_changes_between_members_as_percent_of_their_mean_size": 31.8}}}, {"quantity": "the saddle's energy from the gas, in eV", "methods_and_checks": ["Plane-wave PAW DFT on slabs in the DFT code, with no zero-point terms. A learned potential proposed the structures, r²SCAN+rVV10 converged them, and any other method is a single point on those. This sort of step hasn't been checked against measurements. Where 17 of our saddles' energies from the gas were set against experiments, mostly for small molecules on silicon and metals, r²SCAN+rVV10 was off by 0.38 eV on average (70% of their mean size), and too low in 16. On the same structures the error was 0.30 eV (55%) in rev-vdW-DF2, 0.28 eV (51%) in RPBE. RPBE has no dispersion term, so can put a state that dispersion binds, as it does a large adsorbed molecule, far too high. The methods' agreement is therefore also counted without it."], "members": [{"member": "H₂O₂", "note": "Its own record lists a doubt.", "r²SCAN+rVV10": 0.01, "HSE06-D3(BJ)": 0.76, "rev-vdW-DF2": 0.09, "RPBE": 0.86, "ωB97M-V": 0.94}, {"member": "N₂O", "r²SCAN+rVV10": 1.64, "HSE06-D3(BJ)": 2.04, "rev-vdW-DF2": 1.58, "RPBE": 2.16, "ωB97M-V": 2.07}], "agreement": {"margin": 0.03, "all methods but RPBE": {"on_each_member's_sign": {"agree": 1, "disagree": 0, "too_close_to_tell": 1}, "on_each_pair's_order": {"agree": 1, "disagree": 0}}, "all methods": {"on_each_member's_sign": {"agree": 1, "disagree": 0, "too_close_to_tell": 1}, "on_each_pair's_order": {"agree": 1, "disagree": 0}}, "HSE06-D3(BJ) against r²SCAN+rVV10": {"on_each_member's_sign": {"agree": 1, "disagree": 0, "too_close_to_tell": 1}, "on_each_pair's_order": {"agree": 1, "disagree": 0}, "mean_difference": 0.575, "mean_absolute_difference_as_percent_of_the_mean_size": 69.7, "mean_absolute_difference_in_changes_between_members_as_percent_of_their_mean_size": 21.5}, "rev-vdW-DF2 against r²SCAN+rVV10": {"on_each_member's_sign": {"agree": 1, "disagree": 0, "too_close_to_tell": 1}, "on_each_pair's_order": {"agree": 1, "disagree": 0}, "mean_difference": 0.01, "mean_absolute_difference_as_percent_of_the_mean_size": 8.5, "mean_absolute_difference_in_changes_between_members_as_percent_of_their_mean_size": 8.6}, "ωB97M-V against r²SCAN+rVV10": {"on_each_member's_sign": {"agree": 1, "disagree": 0, "too_close_to_tell": 1}, "on_each_pair's_order": {"agree": 1, "disagree": 0}, "mean_difference": 0.68, "mean_absolute_difference_as_percent_of_the_mean_size": 82.4, "mean_absolute_difference_in_changes_between_members_as_percent_of_their_mean_size": 30.7}, "RPBE against r²SCAN+rVV10": {"on_each_member's_sign": {"agree": 1, "disagree": 0, "too_close_to_tell": 1}, "on_each_pair's_order": {"agree": 1, "disagree": 0}, "mean_difference": 0.685, "mean_absolute_difference_as_percent_of_the_mean_size": 83.0, "mean_absolute_difference_in_changes_between_members_as_percent_of_their_mean_size": 20.2}}}, {"quantity": "the adsorption energy, in eV", "methods_and_checks": ["Plane-wave PAW DFT on slabs in the DFT code, with no zero-point terms. A learned potential proposed the structures, r²SCAN+rVV10 converged them, and any other method is a single point on those. This sort of step hasn't been checked against measurements. Where 17 of our saddles' energies from the gas were set against experiments, mostly for small molecules on silicon and metals, r²SCAN+rVV10 was off by 0.38 eV on average (70% of their mean size), and too low in 16. On the same structures the error was 0.30 eV (55%) in rev-vdW-DF2, 0.28 eV (51%) in RPBE. RPBE has no dispersion term, so can put a state that dispersion binds, as it does a large adsorbed molecule, far too high. The methods' agreement is therefore also counted without it."], "members": [{"member": "H₂O₂", "note": "Its own record lists a doubt.", "r²SCAN+rVV10": -1.21, "HSE06-D3(BJ)": -0.97, "rev-vdW-DF2": -0.98, "RPBE": -0.18, "ωB97M-V": -1.12}, {"member": "N₂O", "r²SCAN+rVV10": -0.42, "HSE06-D3(BJ)": -0.31, "rev-vdW-DF2": -0.3, "RPBE": 0.3, "ωB97M-V": -0.42}], "agreement": {"margin": 0.03, "all methods but RPBE": {"on_each_member's_sign": {"agree": 2, "disagree": 0}, "on_each_pair's_order": {"agree": 1, "disagree": 0}}, "all methods": {"on_each_member's_sign": {"agree": 1, "disagree": 1}, "on_each_pair's_order": {"agree": 1, "disagree": 0}}, "HSE06-D3(BJ) against r²SCAN+rVV10": {"on_each_member's_sign": {"agree": 2, "disagree": 0}, "on_each_pair's_order": {"agree": 1, "disagree": 0}, "mean_difference": 0.175, "mean_absolute_difference_as_percent_of_the_mean_size": 21.5, "mean_absolute_difference_in_changes_between_members_as_percent_of_their_mean_size": 16.5}, "rev-vdW-DF2 against r²SCAN+rVV10": {"on_each_member's_sign": {"agree": 2, "disagree": 0}, "on_each_pair's_order": {"agree": 1, "disagree": 0}, "mean_difference": 0.175, "mean_absolute_difference_as_percent_of_the_mean_size": 21.5, "mean_absolute_difference_in_changes_between_members_as_percent_of_their_mean_size": 13.9}, "ωB97M-V against r²SCAN+rVV10": {"on_each_member's_sign": {"agree": 2, "disagree": 0}, "on_each_pair's_order": {"agree": 1, "disagree": 0}, "mean_difference": 0.045, "mean_absolute_difference_as_percent_of_the_mean_size": 5.5, "mean_absolute_difference_in_changes_between_members_as_percent_of_their_mean_size": 11.4}, "RPBE against r²SCAN+rVV10": {"on_each_member's_sign": {"agree": 1, "disagree": 1}, "on_each_pair's_order": {"agree": 1, "disagree": 0}, "mean_difference": 0.875, "mean_absolute_difference_as_percent_of_the_mean_size": 107.4, "mean_absolute_difference_in_changes_between_members_as_percent_of_their_mean_size": 39.2}}}, {"quantity": "the reaction energy, in eV", "methods_and_checks": ["Plane-wave PAW DFT on slabs in the DFT code, with no zero-point terms. A learned potential proposed the structures, r²SCAN+rVV10 converged them, and any other method is a single point on those. This sort of step hasn't been checked against measurements. Where 17 of our saddles' energies from the gas were set against experiments, mostly for small molecules on silicon and metals, r²SCAN+rVV10 was off by 0.38 eV on average (70% of their mean size), and too low in 16. On the same structures the error was 0.30 eV (55%) in rev-vdW-DF2, 0.28 eV (51%) in RPBE. RPBE has no dispersion term, so can put a state that dispersion binds, as it does a large adsorbed molecule, far too high. The methods' agreement is therefore also counted without it."], "members": [{"member": "H₂O₂", "note": "Its own record lists a doubt.", "r²SCAN+rVV10": -4.46, "HSE06-D3(BJ)": -4.32, "rev-vdW-DF2": -4.17, "RPBE": -3.74, "ωB97M-V": -4.5}, {"member": "N₂O", "r²SCAN+rVV10": -3.73, "HSE06-D3(BJ)": -3.7, "rev-vdW-DF2": -3.43, "RPBE": -3.01, "ωB97M-V": -4.33}], "agreement": {"margin": 0.03, "all methods but RPBE": {"on_each_member's_sign": {"agree": 2, "disagree": 0}, "on_each_pair's_order": {"agree": 1, "disagree": 0}}, "all methods": {"on_each_member's_sign": {"agree": 2, "disagree": 0}, "on_each_pair's_order": {"agree": 1, "disagree": 0}}, "HSE06-D3(BJ) against r²SCAN+rVV10": {"on_each_member's_sign": {"agree": 2, "disagree": 0}, "on_each_pair's_order": {"agree": 1, "disagree": 0}, "mean_difference": 0.085, "mean_absolute_difference_as_percent_of_the_mean_size": 2.1, "mean_absolute_difference_in_changes_between_members_as_percent_of_their_mean_size": 15.1}, "rev-vdW-DF2 against r²SCAN+rVV10": {"on_each_member's_sign": {"agree": 2, "disagree": 0}, "on_each_pair's_order": {"agree": 1, "disagree": 0}, "mean_difference": 0.295, "mean_absolute_difference_as_percent_of_the_mean_size": 7.2, "mean_absolute_difference_in_changes_between_members_as_percent_of_their_mean_size": 1.4}, "ωB97M-V against r²SCAN+rVV10": {"on_each_member's_sign": {"agree": 2, "disagree": 0}, "on_each_pair's_order": {"agree": 1, "disagree": 0}, "mean_difference": -0.32, "mean_absolute_difference_as_percent_of_the_mean_size": 7.8, "mean_absolute_difference_in_changes_between_members_as_percent_of_their_mean_size": 76.7}, "RPBE against r²SCAN+rVV10": {"on_each_member's_sign": {"agree": 2, "disagree": 0}, "on_each_pair's_order": {"agree": 1, "disagree": 0}, "mean_difference": 0.72, "mean_absolute_difference_as_percent_of_the_mean_size": 17.6, "mean_absolute_difference_in_changes_between_members_as_percent_of_their_mean_size": 0.0}}}]}